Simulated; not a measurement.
{"material": "amorphous Al₀.₆B₀.₄O₀.₃₃N₀.₇₈ on Si", "family": "amorphous insulators on silicon, germanium and other cubic channels", "design": {"channel": "Si", "host": "Al", "guest": "B", "share": 0.4, "nitrogen": 0.7}, "what": "one periodic stack of amorphous Al₀.₆B₀.₄O₀.₃₃N₀.₇₈ and Si(001), with two interfaces", "formula": "Al45B30N67O28Si88", "method": "A stack is periodic, with two abrupt interfaces on Si(001), and has no native oxide, interlayer, hydrogen or fixed charge. The insulator has just enough extra anions to take the electrons of the faces' cut bonds. The insulator was melted and quenched between the faces by the learned potential PET-MAD, with every mass set to 25 u, under restraints that keep the channel whole, its back bonds free of anions, the anions apart and the film unpolarised. Then r²SCAN relaxed it for up to about eight steps at one k-point, with the channel's inner planes held, and lined up the two sides by the potentials at their atoms. The insulator's edges are medians over 6 cells of the glass alone, which PET-MAD quenched and r²SCAN relaxed. They are from PBE0 with 1/ε∞ of exact exchange, in one snapshot of PET-MAD's zero-point and 300 K vibrations. The channel's edges are HSE06's at r²SCAN's lattice, with the valence edge raised as spin–orbit coupling raises r²SCAN's. The code is our DFT code, but for the channel's lattice and spin–orbit shift and the glass's ε∞, which are VASP's.", "check_against_measurements": {"summary": "This method failed its check, against internal photoemission from one group on 12 channels and photoemission from seven groups on silicon. Between channels, a change in the insulator's conduction edge over the channel's valence edge was 0.68 eV off (root mean square), where 0.5 was allowed and predicting no change gives 0.70. A change of insulator was 0.69 eV off for electrons, against 0.64, and 0.87 for holes, against 0.92. Without silica, both were about twice as far off as predicting no change. Against internal photoemission, the conduction edges of insulators other than silica lay 0.5 eV too low on silicon, on average, and 0.5 eV too high on germanium. Barriers for holes were 0.7 eV too high on average, and Al₂O₃'s and HfO₂'s on silicon 0.9 to 2.3 eV too high. Nine of the alloy channels weren't compared, SiGe among them. The channel's gap, which the barrier for electrons subtracts, is unchecked, as are the density, the permittivity and the bonds.", "properties": {}}, "caveats": ["The potential feels no long-range field, and it sets where the ions near the interface end up, and so the interface's dipole. Melting eight pairs again in r²SCAN moved their mean barriers by up to 0.7 eV, and the standard errors leave that out.", "A stack has a gap if r²SCAN gives it over 0.3 eV at its one k-point. The others are averaged in, and the mean is unsound if they are the majority.", "By our own rule, a cell is partly crystallised if its cations' strongest Bragg peak is over half a perfect crystal's. Glassy ones have 0.15 to 0.4 of it, and some lie between.", "The hybrid's gaps of these glasses can miss those of real films by about 2 eV either way. Silica's is 9.9 eV against a measured 8.9 (Afanas'ev and Stesmans, 2000)."], "why_null": "On silicon, melts by this potential put the conduction edges of Al₂O₃, AlN and ZrO₂ 0.9 to 1.7 eV below those from internal photoemission, so such melts' barriers are left null where the cations are mostly Al or mostly Zr.", "against_photoemission": "This very pair wasn't compared. In the check's AlN on Si, the insulator's conduction edge over the channel's valence edge is 1.70 eV below one group's measured value, and the barrier for holes is 0.53 eV below what follows from that group's gap of the insulator. Nitrogen moves the valence edge, and this design may miss by another amount.", "this_stack": {"electron_barrier_ev": null, "hole_barrier_ev": null, "r2scan_gap_at_one_k_point_ev": 0.703}, "mean_of_all_stacks": {"electron_barrier_ev": null, "hole_barrier_ev": null, "percent_with_a_gap": 70.0}, "partly_crystallised": false, "strongest_bragg_peak_of_the_cations": 0.18, "mean_atom_of_the_channel_faces": {"bonds_to_insulator_anions": 1.938, "bonds_to_insulator_cations": 0.188, "bonds_along_the_face": 0.0, "share_with_under_four_bonds": 0.062}, "largest_force_left_ev_angstrom": 0.127, "quench_ps": 14.1, "structure_from_learned_potential": {"lattice_angstrom": [[10.88, 0.0, 0.0], [0.0, 10.88, 0.0], [0.0, 0.0, 32.08]], "sites_fractional": [["Si", 0.9973, 0.9768, 0.429], ["Si", 0.2639, 0.2931, 0.4352], ["Si", 0.0356, 0.5391, 0.4168], ["Si", 0.2478, 0.7428, 0.4221], ["Si", 0.5366, 0.0438, 0.4164], ["Si", 0.7329, 0.2283, 0.4395], ["Si", 0.4857, 0.497, 0.4302], ["Si", 0.7831, 0.7752, 0.4157], ["Si", 0.1325, 0.3767, 0.3821], ["Si", 0.3656, 0.1403, 0.3873], ["Si", 0.1315, 0.88, 0.381], ["Si", 0.3868, 0.6296, 0.3814], ["Si", 0.6318, 0.376, 0.39], ["Si", 0.8804, 0.1303, 0.3904], ["Si", 0.6272, 0.8801, 0.3803], ["Si", 0.8811, 0.628, 0.376], ["Si", 0.0004, 0.2498, 0.3423], ["Si", 0.2552, 0.0075, 0.3406], ["Si", 0.0075, 0.7577, 0.3372], ["Si", 0.256, 0.5044, 0.3396], ["Si", 0.5045, 0.2556, 0.3432], ["Si", 0.7593, 0.01, 0.3412], ["Si", 0.5042, 0.7533, 0.3385], ["Si", 0.7471, 0.4952, 0.3408], ["Si", 0.125, 0.125, 0.2967], ["Si", 0.375, 0.375, 0.2967], ["Si", 0.125, 0.625, 0.2967], ["Si", 0.375, 0.875, 0.2967], ["Si", 0.625, 0.125, 0.2967], ["Si", 0.875, 0.375, 0.2967], ["Si", 0.625, 0.625, 0.2967], ["Si", 0.875, 0.875, 0.2967], ["Si", 0.0, 0.0, 0.2544], ["Si", 0.25, 0.25, 0.2544], ["Si", 0.0, 0.5, 0.2544], ["Si", 0.25, 0.75, 0.2544], ["Si", 0.5, 0.0, 0.2544], ["Si", 0.75, 0.25, 0.2544], ["Si", 0.5, 0.5, 0.2544], ["Si", 0.75, 0.75, 0.2544], ["Si", 0.125, 0.375, 0.212], ["Si", 0.375, 0.125, 0.212], ["Si", 0.125, 0.875, 0.212], ["Si", 0.375, 0.625, 0.212], ["Si", 0.625, 0.375, 0.212], ["Si", 0.875, 0.125, 0.212], ["Si", 0.625, 0.875, 0.212], ["Si", 0.875, 0.625, 0.212], ["Si", 0.0, 0.25, 0.1696], ["Si", 0.25, 0.0, 0.1696], ["Si", 0.0, 0.75, 0.1696], ["Si", 0.25, 0.5, 0.1696], ["Si", 0.5, 0.25, 0.1696], ["Si", 0.75, 0.0, 0.1696], ["Si", 0.5, 0.75, 0.1696], ["Si", 0.75, 0.5, 0.1696], ["Si", 0.125, 0.125, 0.1272], ["Si", 0.375, 0.375, 0.1272], ["Si", 0.125, 0.625, 0.1272], ["Si", 0.375, 0.875, 0.1272], ["Si", 0.625, 0.125, 0.1272], ["Si", 0.875, 0.375, 0.1272], ["Si", 0.625, 0.625, 0.1272], ["Si", 0.875, 0.875, 0.1272], ["Si", 0.9987, 0.9989, 0.0836], ["Si", 0.2567, 0.2456, 0.0843], ["Si", 0.005, 0.4904, 0.0871], ["Si", 0.2523, 0.7498, 0.084], ["Si", 0.4981, 0.9992, 0.0884], ["Si", 0.7551, 0.2477, 0.0811], ["Si", 0.5006, 0.4986, 0.0839], ["Si", 0.7581, 0.744, 0.0857], ["Si", 0.1277, 0.3704, 0.0439], ["Si", 0.3802, 0.1127, 0.0426], ["Si", 0.1211, 0.8696, 0.0418], ["Si", 0.3791, 0.6265, 0.0412], ["Si", 0.621, 0.3718, 0.0398], ["Si", 0.8799, 0.1172, 0.0363], ["Si", 0.6276, 0.8785, 0.0504], ["Si", 0.8745, 0.6011, 0.0451], ["Si", 0.035, 0.2269, 0.9977], ["Si", 0.2352, 0.0084, 0.9994], ["Si", 0.0122, 0.7112, 0.0053], ["Si", 0.2301, 0.5162, 0.0024], ["Si", 0.5234, 0.2166, 0.0006], ["Si", 0.7184, 0.0066, 0.0005], ["Si", 0.53, 0.7443, 0.005], ["Si", 0.7236, 0.5166, 0.9972], ["N", 0.2294, 0.2186, 0.8238], ["N", 0.4388, 0.9393, 0.5726], ["B", 0.8747, 0.1554, 0.8633], ["N", 0.0677, 0.1743, 0.5457], ["O", 0.1717, 0.9712, 0.8611], ["B", 0.8373, 0.4971, 0.7431], ["Al", 0.7501, 0.7431, 0.8552], ["B", 0.3365, 0.2192, 0.715], ["N", 0.7422, 0.3163, 0.575], ["Al", 0.9263, 0.1682, 0.7963], ["Al", 0.6536, 0.3742, 0.5269], ["Al", 0.7201, 0.1539, 0.5929], ["N", 0.559, 0.9932, 0.9041], ["O", 0.3125, 0.7186, 0.9486], ["N", 0.5749, 0.2368, 0.887], ["N", 0.3187, 0.3257, 0.6894], ["N", 0.2854, 0.6628, 0.7482], ["Al", 0.7181, 0.7512, 0.7192], ["Al", 0.1286, 0.593, 0.4908], ["N", 0.8229, 0.119, 0.9042], ["Al", 0.0078, 0.6672, 0.82], ["Al", 0.9106, 0.4029, 0.8195], ["B", 0.1863, 0.3545, 0.6908], ["Al", 0.1764, 0.7916, 0.7767], ["N", 0.0547, 0.9682, 0.5794], ["N", 0.9137, 0.7865, 0.8493], ["N", 0.2603, 0.1077, 0.7093], ["O", 0.736, 0.4686, 0.8743], ["Al", 0.6501, 0.644, 0.5012], ["B", 0.014, 0.375, 0.7409], ["N", 0.5747, 0.7322, 0.7518], ["Al", 0.0227, 0.8328, 0.5455], ["N", 0.0148, 0.5123, 0.8449], ["Al", 0.1409, 0.5845, 0.7282], ["N", 0.5557, 0.1292, 0.5959], ["B", 0.0751, 0.3234, 0.9188], ["B", 0.3947, 0.6415, 0.6293], ["B", 0.7121, 0.891, 0.6398], ["N", 0.4886, 0.8415, 0.9619], ["N", 0.8892, 0.8657, 0.4427], ["N", 0.1435, 0.408, 0.7317], ["Al", 0.7403, 0.9055, 0.5497], ["N", 0.7106, 0.908, 0.9568], ["O", 0.4161, 0.5961, 0.6724], ["Al", 0.8995, 0.5533, 0.6735], ["N", 0.983, 0.9392, 0.9198], ["N", 0.8269, 0.6163, 0.7228], ["N", 0.259, 0.9482, 0.7725], ["N", 0.1437, 0.7348, 0.5234], ["O", 0.3329, 0.1232, 0.5439], ["B", 0.7591, 0.5355, 0.9097], ["N", 0.7867, 0.2922, 0.4864], ["O", 0.8134, 0.4787, 0.7837], ["N", 0.6288, 0.0522, 0.7973], ["B", 0.3588, 0.8373, 0.9525], ["N", 0.8903, 0.8319, 0.7289], ["N", 0.973, 0.1038, 0.6846], ["N", 0.6277, 0.1167, 0.4481], ["B", 0.0939, 0.0955, 0.5812], ["B", 0.0586, 0.8893, 0.6133], ["O", 0.8002, 0.0765, 0.5523], ["O", 0.0971, 0.3277, 0.6632], ["Al", 0.8388, 0.4655, 0.5721], ["B", 0.945, 0.7004, 0.73], ["O", 0.3008, 0.2047, 0.8984], ["N", 0.8314, 0.2609, 0.8375], ["N", 0.1596, 0.7449, 0.8313], ["Al", 0.4492, 0.4322, 0.6814], ["N", 0.6513, 0.916, 0.5997], ["O", 0.6235, 0.7826, 0.5311], ["N", 0.6981, 0.7746, 0.6626], ["B", 0.1877, 0.693, 0.947], ["N", 0.9085, 0.4075, 0.7142], ["N", 0.1907, 0.2511, 0.4794], ["Al", 0.6563, 0.642, 0.6305], ["N", 0.1487, 0.6306, 0.4361], ["Al", 0.3569, 0.3488, 0.9296], ["Al", 0.262, 0.0466, 0.8225], ["N", 0.8034, 0.9779, 0.6555], ["O", 0.03, 0.9115, 0.7828], ["B", 0.849, 0.0991, 0.6608], ["Al", 0.6871, 0.3263, 0.8528], ["N", 0.1308, 0.6288, 0.981], ["O", 0.0676, 0.0104, 0.4716], ["N", 0.0091, 0.3111, 0.7803], ["N", 0.8701, 0.8306, 0.5237], ["O", 0.2814, 0.4457, 0.9621], ["N", 0.5236, 0.5569, 0.4781], ["Al", 0.0166, 0.9276, 0.8396], ["B", 0.3341, 0.596, 0.7843], ["O", 0.4886, 0.4814, 0.7336], ["O", 0.7647, 0.4775, 0.9487], ["N", 0.4226, 0.0519, 0.8368], ["B", 0.12, 0.4785, 0.8666], ["Al", 0.1511, 0.9245, 0.9131], ["N", 0.8041, 0.2191, 0.6476], ["N", 0.649, 0.6527, 0.9894], ["B", 0.4989, 0.3307, 0.8646], ["Al", 0.4421, 0.1145, 0.8899], ["N", 0.0132, 0.2954, 0.9513], ["B", 0.267, 0.8046, 0.5086], ["Al", 0.1661, 0.0984, 0.503], ["Al", 0.5603, 0.9471, 0.8419], ["N", 0.5051, 0.6591, 0.6055], ["N", 0.2672, 0.6565, 0.617], ["N", 0.3015, 0.4667, 0.7986], ["Al", 0.4502, 0.6463, 0.7255], ["N", 0.1456, 0.3547, 0.8843], ["Al", 0.4569, 0.2134, 0.5608], ["Al", 0.1298, 0.7186, 0.6433], ["B", 0.2624, 0.0217, 0.7401], ["O", 0.159, 0.1333, 0.6156], ["N", 0.9637, 0.0842, 0.8428], ["O", 0.7535, 0.7248, 0.4656], ["N", 0.2308, 0.4906, 0.5258], ["N", 0.0975, 0.8984, 0.6574], ["Al", 0.3958, 0.4491, 0.5024], ["N", 0.8514, 0.0369, 0.7654], ["O", 0.025, 0.7659, 0.6021], ["O", 0.5774, 0.3968, 0.6545], ["Al", 0.1266, 0.3385, 0.5265], ["B", 0.9238, 0.9233, 0.76], ["Al", 0.7524, 0.7459, 0.9577], ["Al", 0.4992, 0.1599, 0.7996], ["N", 0.6406, 0.131, 0.9802], ["Al", 0.9414, 0.9275, 0.6826], ["Al", 0.1371, 0.0717, 0.6645], ["O", 0.2622, 0.941, 0.5216], ["Al", 0.3689, 0.5324, 0.849], ["B", 0.174, 0.6954, 0.8703], ["O", 0.4159, 0.2308, 0.7523], ["B", 0.543, 0.9992, 0.5914], ["N", 0.4369, 0.6411, 0.8095], ["O", 0.2983, 0.8039, 0.4653], ["N", 0.7479, 0.5246, 0.5262], ["Al", 0.8707, 0.4412, 0.4952], ["B", 0.5814, 0.9139, 0.9405], ["N", 0.0351, 0.6711, 0.7634], ["Al", 0.7128, 0.361, 0.6313], ["N", 0.7956, 0.5218, 0.6281], ["B", 0.2269, 0.255, 0.8658], ["B", 0.7343, 0.0387, 0.7783], ["B", 0.9005, 0.0272, 0.9152], ["N", 0.4282, 0.4208, 0.8843], ["B", 0.5436, 0.723, 0.7964], ["Al", 0.492, 0.7811, 0.5645], ["O", 0.9852, 0.5159, 0.467], ["Al", 0.948, 0.2709, 0.6756], ["N", 0.3731, 0.3974, 0.4471], ["N", 0.2758, 0.9428, 0.9513], ["O", 0.2183, 0.5684, 0.8748], ["O", 0.1388, 0.1193, 0.9883], ["B", 0.3488, 0.9971, 0.5478], ["Al", 0.1807, 0.3449, 0.7883], ["Al", 0.2485, 0.6368, 0.5594], ["N", 0.5374, 0.3244, 0.8188], ["N", 0.9661, 0.3939, 0.5411], ["N", 0.4909, 0.3525, 0.536], ["N", 0.7794, 0.6706, 0.9064], ["N", 0.0424, 0.6396, 0.6843], ["Al", 0.9468, 0.7658, 0.9087], ["O", 0.3604, 0.7342, 0.5341], ["N", 0.1251, 0.7436, 0.91], ["Al", 0.446, 0.3916, 0.7759], ["N", 0.6105, 0.7888, 0.8306], ["Al", 0.8915, 0.2216, 0.5359], ["Al", 0.6618, 0.1298, 0.9223], ["O", 0.9179, 0.7471, 0.966], ["O", 0.4425, 0.252, 0.9602], ["B", 0.8482, 0.8136, 0.4813]]}, "structure_after_r2scan": {"lattice_angstrom": [[10.88, 0.0, 0.0], [0.0, 10.88, 0.0], [0.0, 0.0, 32.08]], "sites_fractional": [["Si", 0.9923, 0.9762, 0.4267], ["Si", 0.258, 0.2933, 0.4326], ["Si", 0.0304, 0.5392, 0.4146], ["Si", 0.2431, 0.743, 0.4199], ["Si", 0.5329, 0.0434, 0.4148], ["Si", 0.7307, 0.2291, 0.4366], ["Si", 0.4815, 0.495, 0.4276], ["Si", 0.7775, 0.7752, 0.4135], ["Si", 0.1272, 0.3773, 0.3809], ["Si", 0.3608, 0.1394, 0.387], ["Si", 0.1278, 0.8803, 0.3801], ["Si", 0.3842, 0.6303, 0.3809], ["Si", 0.6284, 0.3757, 0.3893], ["Si", 0.8784, 0.1305, 0.3897], ["Si", 0.6229, 0.8801, 0.3791], ["Si", 0.8755, 0.6271, 0.3751], ["Si", 0.9988, 0.2488, 0.3411], ["Si", 0.2539, 0.0064, 0.3398], ["Si", 0.0054, 0.7559, 0.3367], ["Si", 0.2539, 0.5042, 0.339], ["Si", 0.5024, 0.2538, 0.3426], ["Si", 0.7583, 0.0091, 0.3405], ["Si", 0.5022, 0.7517, 0.3376], ["Si", 0.7444, 0.4931, 0.3398], ["Si", 0.125, 0.125, 0.2967], ["Si", 0.375, 0.375, 0.2967], ["Si", 0.125, 0.625, 0.2967], ["Si", 0.375, 0.875, 0.2967], ["Si", 0.625, 0.125, 0.2967], ["Si", 0.875, 0.375, 0.2967], ["Si", 0.625, 0.625, 0.2967], ["Si", 0.875, 0.875, 0.2967], ["Si", 0.0, 0.0, 0.2544], ["Si", 0.25, 0.25, 0.2544], ["Si", 0.0, 0.5, 0.2544], ["Si", 0.25, 0.75, 0.2544], ["Si", 0.5, 0.0, 0.2544], ["Si", 0.75, 0.25, 0.2544], ["Si", 0.5, 0.5, 0.2544], ["Si", 0.75, 0.75, 0.2544], ["Si", 0.125, 0.375, 0.212], ["Si", 0.375, 0.125, 0.212], ["Si", 0.125, 0.875, 0.212], ["Si", 0.375, 0.625, 0.212], ["Si", 0.625, 0.375, 0.212], ["Si", 0.875, 0.125, 0.212], ["Si", 0.625, 0.875, 0.212], ["Si", 0.875, 0.625, 0.212], ["Si", 0.0, 0.25, 0.1696], ["Si", 0.25, 0.0, 0.1696], ["Si", 0.0, 0.75, 0.1696], ["Si", 0.25, 0.5, 0.1696], ["Si", 0.5, 0.25, 0.1696], ["Si", 0.75, 0.0, 0.1696], ["Si", 0.5, 0.75, 0.1696], ["Si", 0.75, 0.5, 0.1696], ["Si", 0.125, 0.125, 0.1272], ["Si", 0.375, 0.375, 0.1272], ["Si", 0.125, 0.625, 0.1272], ["Si", 0.375, 0.875, 0.1272], ["Si", 0.625, 0.125, 0.1272], ["Si", 0.875, 0.375, 0.1272], ["Si", 0.625, 0.625, 0.1272], ["Si", 0.875, 0.875, 0.1272], ["Si", 0.9963, 0.0009, 0.0832], ["Si", 0.2533, 0.2481, 0.0838], ["Si", 0.002, 0.4922, 0.0863], ["Si", 0.2492, 0.7513, 0.0837], ["Si", 0.4964, 0.0007, 0.0876], ["Si", 0.7505, 0.2487, 0.0805], ["Si", 0.4983, 0.5001, 0.0834], ["Si", 0.7554, 0.7461, 0.0853], ["Si", 0.1235, 0.3717, 0.0423], ["Si", 0.3736, 0.1126, 0.0417], ["Si", 0.1159, 0.8701, 0.0408], ["Si", 0.3739, 0.6272, 0.0404], ["Si", 0.6141, 0.3712, 0.0379], ["Si", 0.8748, 0.1179, 0.0352], ["Si", 0.6238, 0.8786, 0.0487], ["Si", 0.8698, 0.6025, 0.0437], ["Si", 0.03, 0.2264, 0.9969], ["Si", 0.2283, 0.009, 0.9982], ["Si", 0.0068, 0.7134, 0.0038], ["Si", 0.2253, 0.5187, 0.001], ["Si", 0.5133, 0.2153, 0.9986], ["Si", 0.7132, 0.0074, 0.9986], ["Si", 0.5235, 0.7449, 0.0041], ["Si", 0.7175, 0.5177, 0.9962], ["N", 0.2174, 0.2211, 0.8213], ["N", 0.4315, 0.9389, 0.5704], ["B", 0.8626, 0.1575, 0.8605], ["N", 0.0597, 0.1753, 0.543], ["O", 0.1598, 0.9704, 0.8593], ["B", 0.8268, 0.5, 0.7406], ["Al", 0.7385, 0.7413, 0.854], ["B", 0.3266, 0.2222, 0.7138], ["N", 0.7309, 0.3201, 0.5733], ["Al", 0.9131, 0.1708, 0.7934], ["Al", 0.6462, 0.3755, 0.5238], ["Al", 0.7124, 0.1584, 0.5908], ["N", 0.548, 0.9935, 0.9026], ["O", 0.3075, 0.7179, 0.9427], ["N", 0.5643, 0.2365, 0.8845], ["N", 0.3089, 0.3288, 0.6882], ["N", 0.2758, 0.6666, 0.7462], ["Al", 0.7089, 0.7539, 0.7174], ["Al", 0.1231, 0.5926, 0.4882], ["N", 0.8085, 0.1176, 0.9005], ["Al", 0.9981, 0.6697, 0.8176], ["Al", 0.8986, 0.4047, 0.8175], ["B", 0.1767, 0.3573, 0.6893], ["Al", 0.1645, 0.7959, 0.7756], ["N", 0.0448, 0.9699, 0.5772], ["N", 0.9013, 0.7852, 0.8466], ["N", 0.2491, 0.1117, 0.7073], ["O", 0.7254, 0.471, 0.8726], ["Al", 0.6433, 0.6437, 0.4988], ["B", 0.0034, 0.3783, 0.7384], ["N", 0.5656, 0.7352, 0.7503], ["Al", 0.0166, 0.8346, 0.5427], ["N", 0.0056, 0.5135, 0.8416], ["Al", 0.1316, 0.5895, 0.7264], ["N", 0.5493, 0.1277, 0.5937], ["B", 0.0644, 0.3233, 0.9172], ["B", 0.3854, 0.6438, 0.6273], ["B", 0.7028, 0.8918, 0.6379], ["N", 0.4809, 0.8422, 0.9606], ["N", 0.8835, 0.8656, 0.4403], ["N", 0.1321, 0.4137, 0.7295], ["Al", 0.7336, 0.906, 0.5474], ["N", 0.7047, 0.9099, 0.9535], ["O", 0.4079, 0.5993, 0.6709], ["Al", 0.8887, 0.556, 0.6709], ["N", 0.9695, 0.9387, 0.9129], ["N", 0.8168, 0.6182, 0.72], ["N", 0.2458, 0.9527, 0.7707], ["N", 0.1369, 0.735, 0.5209], ["O", 0.326, 0.1231, 0.5421], ["B", 0.7498, 0.5366, 0.9088], ["N", 0.7821, 0.292, 0.4845], ["O", 0.8047, 0.4823, 0.7813], ["N", 0.617, 0.0531, 0.7962], ["B", 0.3517, 0.8361, 0.95], ["N", 0.8814, 0.8347, 0.7263], ["N", 0.9633, 0.1071, 0.6817], ["N", 0.626, 0.1176, 0.4453], ["B", 0.0852, 0.0971, 0.5786], ["B", 0.0478, 0.8918, 0.6111], ["O", 0.7916, 0.0794, 0.5505], ["O", 0.0884, 0.3266, 0.6617], ["Al", 0.8304, 0.4648, 0.5696], ["B", 0.9382, 0.7025, 0.7266], ["O", 0.2867, 0.2059, 0.8962], ["N", 0.8177, 0.263, 0.8343], ["N", 0.1523, 0.7422, 0.8289], ["Al", 0.4403, 0.4354, 0.6805], ["N", 0.6434, 0.9117, 0.5974], ["O", 0.6165, 0.7826, 0.5287], ["N", 0.6886, 0.7761, 0.6609], ["B", 0.1821, 0.6928, 0.9441], ["N", 0.8983, 0.4102, 0.7115], ["N", 0.1831, 0.2525, 0.477], ["Al", 0.6471, 0.647, 0.6271], ["N", 0.1433, 0.6305, 0.4336], ["Al", 0.3461, 0.3475, 0.9284], ["Al", 0.2497, 0.0495, 0.8218], ["N", 0.7924, 0.9807, 0.6538], ["O", 0.0164, 0.9124, 0.7823], ["B", 0.8374, 0.102, 0.6587], ["Al", 0.6757, 0.3284, 0.8519], ["N", 0.1264, 0.6326, 0.9789], ["O", 0.0619, 0.0097, 0.4697], ["N", 0.9971, 0.3132, 0.7771], ["N", 0.8633, 0.8328, 0.5213], ["O", 0.2732, 0.4477, 0.9599], ["N", 0.519, 0.5537, 0.476], ["Al", 0.0011, 0.9316, 0.8401], ["B", 0.3223, 0.5998, 0.7828], ["O", 0.4792, 0.4841, 0.7325], ["O", 0.7565, 0.4773, 0.947], ["N", 0.4104, 0.0536, 0.8361], ["B", 0.1086, 0.4795, 0.8645], ["Al", 0.1401, 0.9253, 0.9119], ["N", 0.7942, 0.2222, 0.6451], ["N", 0.6406, 0.6523, 0.9868], ["B", 0.4873, 0.3305, 0.863], ["Al", 0.4284, 0.1146, 0.8906], ["N", 0.0032, 0.2914, 0.9493], ["B", 0.2598, 0.8044, 0.5064], ["Al", 0.1584, 0.1007, 0.5004], ["Al", 0.5482, 0.9501, 0.8419], ["N", 0.4947, 0.66, 0.6032], ["N", 0.2578, 0.659, 0.6153], ["N", 0.2899, 0.4701, 0.7966], ["Al", 0.4408, 0.6486, 0.7242], ["N", 0.1313, 0.3551, 0.8817], ["Al", 0.4498, 0.2132, 0.5589], ["Al", 0.1201, 0.7221, 0.6414], ["B", 0.2496, 0.0265, 0.7385], ["O", 0.1514, 0.1346, 0.6129], ["N", 0.9518, 0.0888, 0.8395], ["O", 0.7462, 0.7251, 0.4633], ["N", 0.2242, 0.4906, 0.5237], ["N", 0.0871, 0.9011, 0.6552], ["Al", 0.3893, 0.448, 0.4997], ["N", 0.8383, 0.0379, 0.7631], ["O", 0.0168, 0.7674, 0.5996], ["O", 0.5676, 0.3981, 0.6535], ["Al", 0.1197, 0.3397, 0.524], ["B", 0.9128, 0.9241, 0.7585], ["Al", 0.7463, 0.7476, 0.9571], ["Al", 0.4881, 0.1614, 0.7993], ["N", 0.6305, 0.1291, 0.9781], ["Al", 0.9318, 0.932, 0.6805], ["Al", 0.1278, 0.0756, 0.662], ["O", 0.2548, 0.9408, 0.5198], ["Al", 0.3582, 0.5328, 0.8475], ["B", 0.1637, 0.6961, 0.8683], ["O", 0.406, 0.2328, 0.7507], ["B", 0.5355, 0.998, 0.5893], ["N", 0.4272, 0.6417, 0.8074], ["O", 0.2924, 0.8037, 0.4635], ["N", 0.7422, 0.5255, 0.5237], ["Al", 0.8647, 0.4418, 0.4931], ["B", 0.573, 0.9151, 0.9393], ["N", 0.0252, 0.6746, 0.761], ["Al", 0.7015, 0.3645, 0.6289], ["N", 0.7855, 0.5248, 0.6254], ["B", 0.2134, 0.2561, 0.8636], ["B", 0.7219, 0.0396, 0.777], ["B", 0.8819, 0.0236, 0.9128], ["N", 0.4147, 0.4187, 0.8823], ["B", 0.5336, 0.7258, 0.7949], ["Al", 0.4845, 0.7814, 0.5619], ["O", 0.9814, 0.5127, 0.4649], ["Al", 0.9374, 0.2738, 0.673], ["N", 0.3676, 0.3972, 0.4444], ["N", 0.2672, 0.9411, 0.9496], ["O", 0.2069, 0.568, 0.873], ["O", 0.1319, 0.1183, 0.9846], ["B", 0.3405, 0.9972, 0.546], ["Al", 0.1685, 0.3483, 0.7867], ["Al", 0.2415, 0.6367, 0.5572], ["N", 0.5259, 0.3266, 0.8171], ["N", 0.9582, 0.3936, 0.5394], ["N", 0.484, 0.3514, 0.5336], ["N", 0.7707, 0.671, 0.905], ["N", 0.0301, 0.6453, 0.6829], ["Al", 0.9364, 0.7638, 0.9068], ["O", 0.3532, 0.734, 0.5322], ["N", 0.1151, 0.744, 0.9077], ["Al", 0.4345, 0.3945, 0.7746], ["N", 0.5998, 0.7916, 0.8291], ["Al", 0.8841, 0.2213, 0.5326], ["Al", 0.6498, 0.1308, 0.9207], ["O", 0.9125, 0.7502, 0.9639], ["O", 0.4323, 0.2442, 0.9566], ["B", 0.8411, 0.8139, 0.4789]]}, "definitions": "The barrier for holes is the channel's valence edge less the insulator's, and that for electrons is the insulator's conduction edge less the channel's. By our own rule, the glass's valence edge passes over one filled level for every 20 anions, which in oxides usually puts it 0.2 to 0.7 eV under the highest, and with nitrogen can put it further. Its conduction edge passes over up to as many empty levels that are spread over fewer than ten atoms.", "run_times": ["r²SCAN and HSE06 on the channel's crystal in our DFT code (8 atoms): 26 s on 16 vCPUs (Intel Xeon).", "melt, quench and vibrations of the glass with PET-MAD, 6 runs (137 atoms): 3,500 to 3,659 s each on 4 vCPUs (AMD EPYC).", "r²SCAN relaxation of the glass in our DFT code, 6 runs (137 atoms): 143 to 413 s each on 16 vCPUs (AMD EPYC, Intel Xeon).", "levels of the glass in our DFT code, once with HSE06 and twice with dielectric-dependent PBE0, 6 runs (137 atoms): 150 to 351 s each on 16 vCPUs (AMD EPYC, Intel Xeon).", "melt and quench of the insulator on the channel with PET-MAD, 10 runs (258 atoms): 602 to 1,133 s each on 16 vCPUs (AMD EPYC, Intel Xeon).", "r²SCAN relaxation of the stack in our DFT code, 10 runs (258 atoms): 82 to 277 s each on 16 vCPUs (AMD EPYC, Intel Xeon)."]}